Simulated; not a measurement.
{"formula": "BaMo3O10", "space_group": "P2_1/c", "property": "infrared spectrum", "method": {"name": "r²SCAN, from the harmonic vibrations at Γ and the Born charges", "program": "dft", "known_error": "In our tests of r²SCAN on 200 measured infrared and Raman lines of 41 crystals, half of the frequencies were within 1.6% and nine in ten within 7%, soft ones worst, but no intensity was compared with a measurement."}, "notes": ["By symmetry, the optical modes are 42Ag + 42Bg, seen in Raman spectra alone; and 41Au + 40Bu, seen in infrared spectra alone.", "Only a few kinds of bond are examined in naming a mode's motion, so it may also stretch others.", "The lines are at their harmonic, transverse frequencies. Stability away from Γ wasn't calculated. Intensities are areas, averaged over directions and for a mole of the formula as it's written. A relative one has the largest as 100, and is null where symmetry forbids the line. Brackets give the direction of the field that is absorbed. Only the main shares of the kinetic energy are given.", "The remaining notes are on the crystal's structure and ground state.", "The gap in r²SCAN is typically 20 to 30% too narrow, by our tests."], "values": {"infrared_active_lines": 81, "strongest_line_cm-1": 578, "its_intensity_km_per_mol": 4733, "total_intensity_km_per_mol": 15864, "highest_polar_longitudinal_frequency_cm-1": 1003, "lines": [{"frequency_cm-1": 40, "symmetry": "Bg", "relative_intensity": null, "raman_active": true, "kinetic_energy": "Ba 46%, Mo 36%, O 18%"}, {"frequency_cm-1": 47, "symmetry": "Ag", "relative_intensity": null, "raman_active": true, "kinetic_energy": "Ba 58%, O 25%, Mo 17%"}, {"frequency_cm-1": 48, "symmetry": "Au (∥ b)", "relative_intensity": 0, "raman_active": false, "kinetic_energy": "Ba 58%, O 27%"}, {"frequency_cm-1": 50, "symmetry": "Ag", "relative_intensity": null, "raman_active": true, "kinetic_energy": "Mo 46%, Ba 37%, O 17%"}, {"frequency_cm-1": 56, "symmetry": "Bg", "relative_intensity": null, "raman_active": true, "kinetic_energy": "O 68%, Mo 23%"}, {"frequency_cm-1": 56, "symmetry": "Bu (⊥ b)", "relative_intensity": 0, "raman_active": false, "kinetic_energy": "O 57%, Ba 22%, Mo 21%"}, {"frequency_cm-1": 57, "symmetry": "Au (∥ b)", "relative_intensity": 0, "raman_active": false, "kinetic_energy": "Mo 56%, O 34%"}, {"frequency_cm-1": 60, "symmetry": "Ag", "relative_intensity": null, "raman_active": true, "kinetic_energy": "Ba 70%, Mo 20%"}, {"frequency_cm-1": 61, "symmetry": "Bu (⊥ b)", "relative_intensity": 1, "raman_active": false, "kinetic_energy": "Ba 48%, Mo 37%"}, {"frequency_cm-1": 63, "symmetry": "Bg", "relative_intensity": null, "raman_active": true, "kinetic_energy": "Ba 64%, Mo 23%"}, {"frequency_cm-1": 66, "symmetry": "Bu (⊥ b)", "relative_intensity": 0, "raman_active": false, "kinetic_energy": "Ba 66%, Mo 26%"}, {"frequency_cm-1": 68, "symmetry": "Au (∥ b)", "relative_intensity": 0, "raman_active": false, "kinetic_energy": "Ba 82%"}, {"frequency_cm-1": 77, "symmetry": "Ag", "relative_intensity": null, "raman_active": true, "kinetic_energy": "Ba 74%, Mo 16%"}, {"frequency_cm-1": 77, "symmetry": "Bg", "relative_intensity": null, "raman_active": true, "kinetic_energy": "Ba 57%, Mo 24%, O 20%"}, {"frequency_cm-1": 78, "symmetry": "Bu (⊥ b)", "relative_intensity": 0, "raman_active": false, "kinetic_energy": "O 45%, Mo 28%, Ba 26%"}, {"frequency_cm-1": 82, "symmetry": "Au (∥ b)", "relative_intensity": 3, "raman_active": false, "kinetic_energy": "Mo 45%, Ba 38%, O 17%"}, {"frequency_cm-1": 85, "symmetry": "Ag", "relative_intensity": null, "raman_active": true, "kinetic_energy": "Mo 52%, O 42%"}, {"frequency_cm-1": 87, "symmetry": "Bg", "relative_intensity": null, "raman_active": true, "kinetic_energy": "Mo 45%, Ba 36%, O 19%"}, {"frequency_cm-1": 89, "symmetry": "Au (∥ b)", "relative_intensity": 0, "raman_active": false, "kinetic_energy": "Mo 61%, O 35%"}, {"frequency_cm-1": 96, "symmetry": "Ag", "relative_intensity": null, "raman_active": true, "kinetic_energy": "Mo 52%, O 35%"}, {"frequency_cm-1": 96, "symmetry": "Au (∥ b)", "relative_intensity": 2, "raman_active": false, "kinetic_energy": "Ba 45%, Mo 33%, O 22%"}, {"frequency_cm-1": 101, "symmetry": "Bu (⊥ b)", "relative_intensity": 3, "raman_active": false, "kinetic_energy": "Ba 47%, O 31%, Mo 22%"}, {"frequency_cm-1": 103, "symmetry": "Bg", "relative_intensity": null, "raman_active": true, "kinetic_energy": "Ba 37%, Mo 36%, O 27%"}, {"frequency_cm-1": 104, "symmetry": "Bg", "relative_intensity": null, "raman_active": true, "kinetic_energy": "Mo 51%, O 42%"}, {"frequency_cm-1": 110, "symmetry": "Bu (⊥ b)", "relative_intensity": 0, "raman_active": false, "kinetic_energy": "Mo 51%, O 46%"}, {"frequency_cm-1": 113, "symmetry": "Ag", "relative_intensity": null, "raman_active": true, "kinetic_energy": "Mo 59%, O 36%"}, {"frequency_cm-1": 122, "symmetry": "Au (∥ b)", "relative_intensity": 4, "raman_active": false, "kinetic_energy": "O 55%, Mo 29%, Ba 16%"}, {"frequency_cm-1": 123, "symmetry": "Bg", "relative_intensity": null, "raman_active": true, "kinetic_energy": "Mo 57%, O 37%"}, {"frequency_cm-1": 123, "symmetry": "Ag", "relative_intensity": null, "raman_active": true, "kinetic_energy": "O 57%, Mo 38%"}, {"frequency_cm-1": 130, "symmetry": "Bu (⊥ b)", "relative_intensity": 0, "raman_active": false, "kinetic_energy": "Mo 49%, O 32%, Ba 18%"}, {"frequency_cm-1": 131, "symmetry": "Au (∥ b)", "relative_intensity": 0, "raman_active": false, "kinetic_energy": "O 47%, Mo 45%"}, {"frequency_cm-1": 132, "symmetry": "Ag", "relative_intensity": null, "raman_active": true, "kinetic_energy": "Mo 57%, O 27%, Ba 16%"}, {"frequency_cm-1": 133, "symmetry": "Bg", "relative_intensity": null, "raman_active": true, "kinetic_energy": "Mo 61%, O 28%"}, {"frequency_cm-1": 135, "symmetry": "Bu (⊥ b)", "relative_intensity": 0, "raman_active": false, "kinetic_energy": "O 52%, Mo 42%"}, {"frequency_cm-1": 136, "symmetry": "Au (∥ b)", "relative_intensity": 0, "raman_active": false, "kinetic_energy": "Mo 52%, O 41%"}, {"frequency_cm-1": 151, "symmetry": "Au (∥ b)", "relative_intensity": 4, "raman_active": false, "kinetic_energy": "O 84%"}, {"frequency_cm-1": 153, "symmetry": "Ag", "relative_intensity": null, "raman_active": true, "kinetic_energy": "O 71%, Mo 24%"}, {"frequency_cm-1": 155, "symmetry": "Bg", "relative_intensity": null, "raman_active": true, "kinetic_energy": "O 83%"}, {"frequency_cm-1": 159, "symmetry": "Bg", "relative_intensity": null, "raman_active": true, "kinetic_energy": "O 56%, Mo 33%"}, {"frequency_cm-1": 159, "symmetry": "Bu (⊥ b)", "relative_intensity": 0, "raman_active": false, "kinetic_energy": "O 85%"}, {"frequency_cm-1": 164, "symmetry": "Ag", "relative_intensity": null, "raman_active": true, "kinetic_energy": "O 78%, Mo 21%"}, {"frequency_cm-1": 169, "symmetry": "Bu (⊥ b)", "relative_intensity": 0, "raman_active": false, "kinetic_energy": "O 53%, Mo 40%"}, {"frequency_cm-1": 171, "symmetry": "Bg", "relative_intensity": null, "raman_active": true, "kinetic_energy": "O 75%, Mo 23%"}, {"frequency_cm-1": 171, "symmetry": "Au (∥ b)", "relative_intensity": 4, "raman_active": false, "kinetic_energy": "O 66%, Mo 34%"}, {"frequency_cm-1": 175, "symmetry": "Ag", "relative_intensity": null, "raman_active": true, "kinetic_energy": "O 51%, Mo 48%"}, {"frequency_cm-1": 175, "symmetry": "Bu (⊥ b)", "relative_intensity": 0, "raman_active": false, "kinetic_energy": "O 53%, Mo 45%"}, {"frequency_cm-1": 186, "symmetry": "Au (∥ b)", "relative_intensity": 4, "raman_active": false, "kinetic_energy": "O 51%, Mo 48%"}, {"frequency_cm-1": 190, "symmetry": "Bg", "relative_intensity": null, "raman_active": true, "kinetic_energy": "Mo 61%, O 36%"}, {"frequency_cm-1": 191, "symmetry": "Bu (⊥ b)", "relative_intensity": 1, "raman_active": false, "kinetic_energy": "Mo 57%, O 41%"}, {"frequency_cm-1": 193, "symmetry": "Ag", "relative_intensity": null, "raman_active": true, "kinetic_energy": "O 85%"}, {"frequency_cm-1": 194, "symmetry": "Au (∥ b)", "relative_intensity": 11, "raman_active": false, "kinetic_energy": "Mo 52%, O 46%"}, {"frequency_cm-1": 198, "symmetry": "Ag", "relative_intensity": null, "raman_active": true, "kinetic_energy": "O 62%, Mo 36%"}, {"frequency_cm-1": 209, "symmetry": "Bg", "relative_intensity": null, "raman_active": true, "kinetic_energy": "Mo 52%, O 47%"}, {"frequency_cm-1": 211, "symmetry": "Au (∥ b)", "relative_intensity": 2, "raman_active": false, "kinetic_energy": "O 91%"}, {"frequency_cm-1": 212, "symmetry": "Bu (⊥ b)", "relative_intensity": 0, "raman_active": false, "kinetic_energy": "O 85%"}, {"frequency_cm-1": 212, "symmetry": "Ag", "relative_intensity": null, "raman_active": true, "kinetic_energy": "Mo 51%, O 47%"}, {"frequency_cm-1": 214, "symmetry": "Bg", "relative_intensity": null, "raman_active": true, "kinetic_energy": "O 87%"}, {"frequency_cm-1": 216, "symmetry": "Bu (⊥ b)", "relative_intensity": 0, "raman_active": false, "kinetic_energy": "O 84%, Mo 16%"}, {"frequency_cm-1": 223, "symmetry": "Bg", "relative_intensity": null, "raman_active": true, "kinetic_energy": "O 91%"}, {"frequency_cm-1": 224, "symmetry": "Au (∥ b)", "relative_intensity": 2, "raman_active": false, "kinetic_energy": "O 87%"}, {"frequency_cm-1": 230, "symmetry": "Ag", "relative_intensity": null, "raman_active": true, "kinetic_energy": "O 85%"}, {"frequency_cm-1": 231, "symmetry": "Bg", "relative_intensity": null, "raman_active": true, "kinetic_energy": "O 87%"}, {"frequency_cm-1": 234, "symmetry": "Au (∥ b)", "relative_intensity": 2, "raman_active": false, "kinetic_energy": "O 94%"}, {"frequency_cm-1": 235, "symmetry": "Bu (⊥ b)", "relative_intensity": 0, "raman_active": false, "kinetic_energy": "O 89%"}, {"frequency_cm-1": 236, "symmetry": "Bu (⊥ b)", "relative_intensity": 0, "raman_active": false, "kinetic_energy": "O 91%"}, {"frequency_cm-1": 236, "symmetry": "Ag", "relative_intensity": null, "raman_active": true, "kinetic_energy": "O 91%"}, {"frequency_cm-1": 236, "symmetry": "Bg", "relative_intensity": null, "raman_active": true, "kinetic_energy": "O 75%, Mo 25%"}, {"frequency_cm-1": 246, "symmetry": "Ag", "relative_intensity": null, "raman_active": true, "kinetic_energy": "O 86%"}, {"frequency_cm-1": 252, "symmetry": "Au (∥ b)", "relative_intensity": 10, "raman_active": false, "kinetic_energy": "O 87%"}, {"frequency_cm-1": 253, "symmetry": "Bg", "relative_intensity": null, "raman_active": true, "kinetic_energy": "O 88%"}, {"frequency_cm-1": 254, "symmetry": "Bu (⊥ b)", "relative_intensity": 1, "raman_active": false, "kinetic_energy": "O 94%"}, {"frequency_cm-1": 259, "symmetry": "Ag", "relative_intensity": null, "raman_active": true, "kinetic_energy": "O 85%"}, {"frequency_cm-1": 259, "symmetry": "Au (∥ b)", "relative_intensity": 0, "raman_active": false, "kinetic_energy": "O 95%"}, {"frequency_cm-1": 274, "symmetry": "Bu (⊥ b)", "relative_intensity": 0, "raman_active": false, "kinetic_energy": "O 79%, Mo 21%"}, {"frequency_cm-1": 276, "symmetry": "Au (∥ b)", "relative_intensity": 0, "raman_active": false, "kinetic_energy": "O 82%, Mo 18%"}, {"frequency_cm-1": 277, "symmetry": "Ag", "relative_intensity": null, "raman_active": true, "kinetic_energy": "O 79%, Mo 21%"}, {"frequency_cm-1": 280, "symmetry": "Bg", "relative_intensity": null, "raman_active": true, "kinetic_energy": "O 86%"}, {"frequency_cm-1": 282, "symmetry": "Ag", "relative_intensity": null, "raman_active": true, "kinetic_energy": "O 83%, Mo 17%"}, {"frequency_cm-1": 286, "symmetry": "Au (∥ b)", "relative_intensity": 0, "raman_active": false, "kinetic_energy": "O 91%"}, {"frequency_cm-1": 286, "symmetry": "Bu (⊥ b)", "relative_intensity": 0, "raman_active": false, "kinetic_energy": "O 87%"}, {"frequency_cm-1": 293, "symmetry": "Bg", "relative_intensity": null, "raman_active": true, "kinetic_energy": "O 76%, Mo 24%"}, {"frequency_cm-1": 311, "symmetry": "Bg", "relative_intensity": null, "raman_active": true, "kinetic_energy": "O 91%"}, {"frequency_cm-1": 314, "symmetry": "Bu (⊥ b)", "relative_intensity": 5, "raman_active": false, "kinetic_energy": "O 91%"}, {"frequency_cm-1": 319, "symmetry": "Ag", "relative_intensity": null, "raman_active": true, "kinetic_energy": "O 92%"}, {"frequency_cm-1": 321, "symmetry": "Au (∥ b)", "relative_intensity": 0, "raman_active": false, "kinetic_energy": "O 95%"}, {"frequency_cm-1": 337, "symmetry": "Au (∥ b)", "relative_intensity": 0, "raman_active": false, "kinetic_energy": "O 87%"}, {"frequency_cm-1": 338, "symmetry": "Ag", "relative_intensity": null, "raman_active": true, "kinetic_energy": "O 89%"}, {"frequency_cm-1": 346, "symmetry": "Au (∥ b)", "relative_intensity": 3, "raman_active": false, "kinetic_energy": "O 96%"}, {"frequency_cm-1": 347, "symmetry": "Bu (⊥ b)", "relative_intensity": 7, "raman_active": false, "kinetic_energy": "O 85%, Mo 15%"}, {"frequency_cm-1": 347, "symmetry": "Ag", "relative_intensity": null, "raman_active": true, "kinetic_energy": "O 94%"}, {"frequency_cm-1": 351, "symmetry": "Bu (⊥ b)", "relative_intensity": 3, "raman_active": false, "kinetic_energy": "O 73%, Mo 27%"}, {"frequency_cm-1": 351, "symmetry": "Bg", "relative_intensity": null, "raman_active": true, "kinetic_energy": "O 94%"}, {"frequency_cm-1": 352, "symmetry": "Au (∥ b)", "relative_intensity": 0, "raman_active": false, "kinetic_energy": "O 54%, Mo 46%"}, {"frequency_cm-1": 353, "symmetry": "Bg", "relative_intensity": null, "raman_active": true, "kinetic_energy": "O 77%, Mo 22%"}, {"frequency_cm-1": 357, "symmetry": "Ag", "relative_intensity": null, "raman_active": true, "kinetic_energy": "O 91%"}, {"frequency_cm-1": 361, "symmetry": "Bu (⊥ b)", "relative_intensity": 2, "raman_active": false, "kinetic_energy": "O 75%, Mo 25%"}, {"frequency_cm-1": 366, "symmetry": "Bg", "relative_intensity": null, "raman_active": true, "kinetic_energy": "O 88%"}, {"frequency_cm-1": 367, "symmetry": "Ag", "relative_intensity": null, "raman_active": true, "kinetic_energy": "O 57%, Mo 42%"}, {"frequency_cm-1": 369, "symmetry": "Bu (⊥ b)", "relative_intensity": 0, "raman_active": false, "kinetic_energy": "O 94%"}, {"frequency_cm-1": 372, "symmetry": "Au (∥ b)", "relative_intensity": 0, "raman_active": false, "kinetic_energy": "O 82%, Mo 18%"}, {"frequency_cm-1": 379, "symmetry": "Au (∥ b)", "relative_intensity": 0, "raman_active": false, "kinetic_energy": "O 75%, Mo 25%"}, {"frequency_cm-1": 380, "symmetry": "Ag", "relative_intensity": null, "raman_active": true, "kinetic_energy": "O 84%, Mo 16%"}, {"frequency_cm-1": 383, "symmetry": "Bg", "relative_intensity": null, "raman_active": true, "kinetic_energy": "O 88%"}, {"frequency_cm-1": 393, "symmetry": "Bu (⊥ b)", "relative_intensity": 0, "raman_active": false, "kinetic_energy": "O 84%, Mo 16%"}, {"frequency_cm-1": 395, "symmetry": "Ag", "relative_intensity": null, "raman_active": true, "kinetic_energy": "O 93%"}, {"frequency_cm-1": 396, "symmetry": "Bg", "relative_intensity": null, "raman_active": true, "kinetic_energy": "O 88%"}, {"frequency_cm-1": 396, "symmetry": "Au (∥ b)", "relative_intensity": 0, "raman_active": false, "kinetic_energy": "O 95%"}, {"frequency_cm-1": 406, "symmetry": "Bu (⊥ b)", "relative_intensity": 0, "raman_active": false, "kinetic_energy": "O 79%, Mo 21%"}, {"frequency_cm-1": 407, "symmetry": "Bg", "relative_intensity": null, "raman_active": true, "kinetic_energy": "O 83%, Mo 17%"}, {"frequency_cm-1": 424, "symmetry": "Bu (⊥ b)", "relative_intensity": 0, "raman_active": false, "kinetic_energy": "O 90%"}, {"frequency_cm-1": 424, "symmetry": "Au (∥ b)", "relative_intensity": 0, "raman_active": false, "kinetic_energy": "O 89%"}, {"frequency_cm-1": 434, "symmetry": "Ag", "relative_intensity": null, "raman_active": true, "kinetic_energy": "O 86%"}, {"frequency_cm-1": 436, "symmetry": "Bg", "relative_intensity": null, "raman_active": true, "kinetic_energy": "O 84%, Mo 16%"}, {"frequency_cm-1": 440, "symmetry": "Au (∥ b)", "relative_intensity": 0, "raman_active": false, "kinetic_energy": "O 78%, Mo 22%"}, {"frequency_cm-1": 448, "symmetry": "Ag", "relative_intensity": null, "raman_active": true, "kinetic_energy": "O 76%, Mo 24%"}, {"frequency_cm-1": 449, "symmetry": "Bu (⊥ b)", "relative_intensity": 4, "raman_active": false, "kinetic_energy": "O 85%"}, {"frequency_cm-1": 454, "symmetry": "Bg", "relative_intensity": null, "raman_active": true, "kinetic_energy": "O 73%, Mo 27%"}, {"frequency_cm-1": 467, "symmetry": "Bu (⊥ b)", "relative_intensity": 3, "raman_active": false, "kinetic_energy": "O 81%, Mo 18%"}, {"frequency_cm-1": 469, "symmetry": "Ag", "relative_intensity": null, "raman_active": true, "kinetic_energy": "O 98%"}, {"frequency_cm-1": 470, "symmetry": "Au (∥ b)", "relative_intensity": 0, "raman_active": false, "kinetic_energy": "O 86%"}, {"frequency_cm-1": 474, "symmetry": "Bg", "relative_intensity": null, "raman_active": true, "kinetic_energy": "O 98%"}, {"frequency_cm-1": 501, "symmetry": "Ag", "relative_intensity": null, "raman_active": true, "kinetic_energy": "O 94%"}, {"frequency_cm-1": 501, "symmetry": "Bg", "relative_intensity": null, "raman_active": true, "kinetic_energy": "O 93%"}, {"frequency_cm-1": 516, "symmetry": "Bu (⊥ b)", "relative_intensity": 5, "raman_active": false, "kinetic_energy": "O 96%"}, {"frequency_cm-1": 517, "symmetry": "Au (∥ b)", "relative_intensity": 0, "raman_active": false, "kinetic_energy": "O 97%"}, {"frequency_cm-1": 571, "symmetry": "Bg", "relative_intensity": null, "raman_active": true, "kinetic_energy": "O 86%", "motion": "stretches Mo–O"}, {"frequency_cm-1": 573, "symmetry": "Bu (⊥ b)", "relative_intensity": 1, "raman_active": false, "kinetic_energy": "O 84%, Mo 15%", "motion": "stretches Mo–O"}, {"frequency_cm-1": 575, "symmetry": "Ag", "relative_intensity": null, "raman_active": true, "kinetic_energy": "O 86%", "motion": "stretches Mo–O"}, {"frequency_cm-1": 578, "symmetry": "Au (∥ b)", "relative_intensity": 100, "raman_active": false, "kinetic_energy": "O 84%, Mo 16%", "motion": "stretches Mo–O"}, {"frequency_cm-1": 647, "symmetry": "Au (∥ b)", "relative_intensity": 8, "raman_active": false, "kinetic_energy": "O 93%", "motion": "stretches Mo–O"}, {"frequency_cm-1": 648, "symmetry": "Bg", "relative_intensity": null, "raman_active": true, "kinetic_energy": "O 93%", "motion": "stretches Mo–O"}, {"frequency_cm-1": 648, "symmetry": "Ag", "relative_intensity": null, "raman_active": true, "kinetic_energy": "O 94%", "motion": "stretches Mo–O"}, {"frequency_cm-1": 650, "symmetry": "Bu (⊥ b)", "relative_intensity": 6, "raman_active": false, "kinetic_energy": "O 92%", "motion": "stretches Mo–O"}, {"frequency_cm-1": 684, "symmetry": "Bu (⊥ b)", "relative_intensity": 20, "raman_active": false, "kinetic_energy": "O 90%", "motion": "stretches Mo–O"}, {"frequency_cm-1": 686, "symmetry": "Ag", "relative_intensity": null, "raman_active": true, "kinetic_energy": "O 90%", "motion": "stretches Mo–O"}, {"frequency_cm-1": 690, "symmetry": "Au (∥ b)", "relative_intensity": 0, "raman_active": false, "kinetic_energy": "O 90%", "motion": "stretches Mo–O"}, {"frequency_cm-1": 690, "symmetry": "Bg", "relative_intensity": null, "raman_active": true, "kinetic_energy": "O 90%", "motion": "stretches Mo–O"}, {"frequency_cm-1": 766, "symmetry": "Au (∥ b)", "relative_intensity": 6, "raman_active": false, "kinetic_energy": "O 89%", "motion": "stretches Mo–O"}, {"frequency_cm-1": 768, "symmetry": "Ag", "relative_intensity": null, "raman_active": true, "kinetic_energy": "O 89%", "motion": "stretches Mo–O"}, {"frequency_cm-1": 776, "symmetry": "Bu (⊥ b)", "relative_intensity": 12, "raman_active": false, "kinetic_energy": "O 91%", "motion": "stretches Mo–O"}, {"frequency_cm-1": 789, "symmetry": "Bg", "relative_intensity": null, "raman_active": true, "kinetic_energy": "O 89%", "motion": "stretches Mo–O"}, {"frequency_cm-1": 794, "symmetry": "Ag", "relative_intensity": null, "raman_active": true, "kinetic_energy": "O 87%", "motion": "stretches Mo–O"}, {"frequency_cm-1": 810, "symmetry": "Au (∥ b)", "relative_intensity": 0, "raman_active": false, "kinetic_energy": "O 86%", "motion": "stretches Mo–O"}, {"frequency_cm-1": 823, "symmetry": "Bu (⊥ b)", "relative_intensity": 25, "raman_active": false, "kinetic_energy": "O 88%", "motion": "stretches Mo–O"}, {"frequency_cm-1": 823, "symmetry": "Bg", "relative_intensity": null, "raman_active": true, "kinetic_energy": "O 88%", "motion": "stretches Mo–O"}, {"frequency_cm-1": 869, "symmetry": "Ag", "relative_intensity": null, "raman_active": true, "kinetic_energy": "O 83%, Mo 17%", "motion": "stretches Mo–O"}, {"frequency_cm-1": 869, "symmetry": "Au (∥ b)", "relative_intensity": 0, "raman_active": false, "kinetic_energy": "O 83%, Mo 17%", "motion": "stretches Mo–O"}, {"frequency_cm-1": 870, "symmetry": "Bu (⊥ b)", "relative_intensity": 13, "raman_active": false, "kinetic_energy": "O 83%, Mo 17%", "motion": "stretches Mo–O"}, {"frequency_cm-1": 878, "symmetry": "Bg", "relative_intensity": null, "raman_active": true, "kinetic_energy": "O 82%, Mo 18%", "motion": "stretches Mo–O"}, {"frequency_cm-1": 885, "symmetry": "Ag", "relative_intensity": null, "raman_active": true, "kinetic_energy": "O 86%", "motion": "stretches Mo–O"}, {"frequency_cm-1": 885, "symmetry": "Bu (⊥ b)", "relative_intensity": 23, "raman_active": false, "kinetic_energy": "O 84%, Mo 16%", "motion": "stretches Mo–O"}, {"frequency_cm-1": 899, "symmetry": "Bg", "relative_intensity": null, "raman_active": true, "kinetic_energy": "O 86%", "motion": "stretches Mo–O"}, {"frequency_cm-1": 900, "symmetry": "Au (∥ b)", "relative_intensity": 0, "raman_active": false, "kinetic_energy": "O 90%", "motion": "stretches Mo–O"}, {"frequency_cm-1": 929, "symmetry": "Ag", "relative_intensity": null, "raman_active": true, "kinetic_energy": "O 92%", "motion": "stretches Mo–O"}, {"frequency_cm-1": 932, "symmetry": "Bg", "relative_intensity": null, "raman_active": true, "kinetic_energy": "O 94%", "motion": "stretches Mo–O"}, {"frequency_cm-1": 939, "symmetry": "Bu (⊥ b)", "relative_intensity": 4, "raman_active": false, "kinetic_energy": "O 91%", "motion": "stretches Mo–O"}, {"frequency_cm-1": 942, "symmetry": "Au (∥ b)", "relative_intensity": 0, "raman_active": false, "kinetic_energy": "O 93%", "motion": "stretches Mo–O"}, {"frequency_cm-1": 945, "symmetry": "Bu (⊥ b)", "relative_intensity": 13, "raman_active": false, "kinetic_energy": "O 92%", "motion": "stretches Mo–O"}, {"frequency_cm-1": 962, "symmetry": "Au (∥ b)", "relative_intensity": 0, "raman_active": false, "kinetic_energy": "O 89%", "motion": "stretches Mo–O"}, {"frequency_cm-1": 971, "symmetry": "Ag", "relative_intensity": null, "raman_active": true, "kinetic_energy": "O 88%", "motion": "stretches Mo–O"}, {"frequency_cm-1": 973, "symmetry": "Bg", "relative_intensity": null, "raman_active": true, "kinetic_energy": "O 90%", "motion": "stretches Mo–O"}, {"frequency_cm-1": 978, "symmetry": "Bu (⊥ b)", "relative_intensity": 2, "raman_active": false, "kinetic_energy": "O 90%", "motion": "stretches Mo–O"}, {"frequency_cm-1": 980, "symmetry": "Ag", "relative_intensity": null, "raman_active": true, "kinetic_energy": "O 91%", "motion": "stretches Mo–O"}, {"frequency_cm-1": 982, "symmetry": "Bg", "relative_intensity": null, "raman_active": true, "kinetic_energy": "O 87%", "motion": "stretches Mo–O"}, {"frequency_cm-1": 1000, "symmetry": "Au (∥ b)", "relative_intensity": 0, "raman_active": false, "kinetic_energy": "O 86%", "motion": "stretches Mo–O"}]}, "structure": {"cell": {"a": 7.063, "b": 7.571, "c": 15.136, "beta": 106.34}, "sites": [["Ba", "4e", 0.1779, 0.1276, 0.3165], ["Mo", "4e", 0.2817, 0.1371, 0.6002], ["Mo", "4e", 0.3296, 0.6474, 0.6348], ["Mo", "4e", 0.3479, 0.6276, 0.4148], ["O", "4e", 0.1068, 0.1468, 0.6607], ["O", "4e", 0.111, 0.6113, 0.6617], ["O", "4e", 0.1464, 0.1297, 0.4877], ["O", "4e", 0.189, 0.6153, 0.3066], ["O", "4e", 0.1961, 0.636, 0.4909], ["O", "4e", 0.3439, 0.6127, 0.1195], ["O", "4e", 0.3663, 0.1205, 0.1149], ["O", "4e", 0.4318, 0.1128, 0.929], ["O", "4e", 0.4332, 0.6394, 0.9157], ["O", "4e", 0.4953, 0.135, 0.7577]], "relaxed_in": "r²SCAN", "starting_structure": "a calculated one from the Materials Project"}, "ground_state": {"method": "r²SCAN", "program": "dft", "energy_above_hull_meV_per_atom": 6, "magnetic_order": "none"}, "notes_on_the_results": {"notes": ["The Born charges, as means over directions and each element's atoms, are 3.20 for Ba, 5.72 for Mo and −2.04 for O. A line's dipole needn't follow from the mean Born charges, since their principal values run from 3.71 to 8.65 for Mo and from −7.30 to −0.63 for O.", "The remaining notes are on the crystal's structure and ground state.", "The crystal's relaxation began in space group P2_1 with 56 atoms in the primitive cell, and ended within 0.03 Å of the higher symmetry of space group P2_1/c."]}, "run_times": {"this_property": ["r²SCAN DFPT Γ-point phonons, permittivity and Born charges with their ground state (56 atoms, 24 k-points, further k-points of its own for the field's response): 14 min on 16 vCPUs (AMD EPYC)."]}}